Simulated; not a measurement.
{"formula": "BaZnAs2O7", "space_group": "P2_1/c", "property": "band gap", "method": {"name": "HSE06, without phonons or spin–orbit coupling, but for the values that name the coupling", "program": "dft"}, "values": {"band_gap_eV": 5.13, "gap_type": "direct", "valence_top_at": "Γ", "conduction_bottom_at": "Γ", "least_direct_gap_eV": 5.13, "band_gap_with_spin_orbit_eV": 5.13}, "structure": {"cell": {"a": 5.644, "b": 8.556, "c": 14.504, "beta": 112.8}, "sites": [["Ba", "4e", 0.0019, 0.1529, 0.2855], ["Zn", "4e", 0.282, 0.1488, 0.6129], ["As", "4e", 0.3418, 0.6857, 0.0133], ["As", "4e", 0.4066, 0.5333, 0.6574], ["O", "4e", 0.0913, 0.6637, 0.9038], ["O", "4e", 0.1595, 0.5607, 0.6902], ["O", "4e", 0.307, 0.5913, 0.1093], ["O", "4e", 0.3239, 0.1211, 0.7639], ["O", "4e", 0.3276, 0.6133, 0.5375], ["O", "4e", 0.3642, 0.1515, 0.4854], ["O", "4e", 0.4821, 0.1536, 0.1486]], "relaxed_in": "r²SCAN", "starting_structure": "a measured one from the Crystallography Open Database"}, "ground_state": {"method": "r²SCAN", "program": "dft", "energy_above_hull_meV_per_atom": 0, "band_gap_eV": 3.81, "magnetic_order": "none"}, "notes_on_the_results": {"notes": ["Spin–orbit coupling doesn't change the gap in r²SCAN on this structure, and so is taken not to change HSE06's."], "on_the_method": {"known_error": "In our tests on crystals other than halides to which it gave 4 to 6 eV, HSE06 missed 14 measured band gaps by 0.4 eV on average, nearly always too narrow, and 28 edges of absorption by as much, either way."}}, "run_times": {"this_property": ["HSE06 single point with band energies (44 atoms, 18 k-points, bands at 6 k-points): 60 s on 32 vCPUs (Intel Xeon).", "r²SCAN+SOC single point with band energies (44 atoms, 16 k-points, with a search for the band edges over many further k-points): 50 s on 16 vCPUs (AMD EPYC).", "Together these used 45 vCPU-minutes.", "Of these, the runs added for a study of the band edges with spin–orbit coupling (methods run: r²SCAN+SOC) used 13 vCPU-minutes.", "A calculation may also rest on runs that weren't added for it."]}}